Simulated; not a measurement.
{"formula": "SrMgSbF", "space_group": "P4/nmm", "property": "elastic stiffness", "method": {"name": "r²SCAN, from the stresses under strains of about 1% with the atoms relaxed, at 0 K", "program": "dft", "known_error": "In our tests of r²SCAN on semiconductors and insulators without moments, the bulk modulus was typically 6% from the measured one (167 crystals), and the shear modulus 4%, mostly too high (57)."}, "notes": ["The constants are the independent ones, in Voigt's notation, with x along a and y in the plane of a and b.", "The first three moduli are a polycrystal's, as Hill's means of Reuss's and Voigt's bounds, and they give the sound speeds and the Debye temperature. The hydrostatic bulk modulus is a single crystal's, in the limit of zero pressure. The minimum conductivity is Cahill's estimate of what vibrations alone would carry in the same solid fully disordered, at high temperature, and isn't the crystal's.", "An elastically stable crystal can still have unstable vibrations.", "The values leave out spin–orbit coupling.", "The remaining notes are on the crystal's structure and ground state.", "The gap in r²SCAN is typically 20 to 30% too narrow, by our tests.", "With spin–orbit coupling a gap in r²SCAN is usually too narrow, so it needn't be nearer the real one than the gap without."], "values": {"bulk_modulus_GPa": 46.0, "shear_modulus_GPa": 26.8, "young_modulus_GPa": 67.3, "poisson_ratio": 0.26, "elastically_stable": true, "elastic_constants_GPa": {"C11": 98.3, "C12": 17.7, "C13": 31.6, "C33": 60.8, "C44": 28.1, "C66": 23.7}, "density_g_per_cm3": 4.45, "hydrostatic_bulk_modulus_GPa": 45.4, "bulk_modulus_bounds_GPa": [45.4, 46.6], "shear_modulus_bounds_GPa": [25.8, 27.7], "universal_anisotropy_index": 0.4, "bulk_over_shear_modulus": 1.72, "young_moduli_along_x_y_z_GPa": [81.9, 81.9, 43.6], "linear_compressibilities_along_x_y_z_per_TPa": [5.78, 5.78, 10.4], "longitudinal_sound_speed_km_per_s": 4.28, "transverse_sound_speed_km_per_s": 2.45, "mean_sound_speed_km_per_s": 2.72, "debye_temperature_K": 283, "minimum_lattice_thermal_conductivity_W_per_m_K": 0.62}, "structure": {"origin_choice": 2, "cell": {"a": 4.467, "c": 9.442}, "sites": [["Sr", "2c", 0.25, 0.25, 0.3725], ["Mg", "2a", 0.75, 0.25, 0], ["Sb", "2c", 0.25, 0.25, 0.8121], ["F", "2b", 0.75, 0.25, 0.5]], "relaxed_in": "r²SCAN", "starting_structure": "a calculated one from the Alexandria database"}, "ground_state": {"method": "r²SCAN", "program": "dft", "energy_above_hull_meV_per_atom": 24, "magnetic_order": "none"}, "run_times": {"this_property": ["r²SCAN relaxation in a fixed cell for the elastic constants, 2 runs (8 atoms, 100 k-points, 4 steps): 8 to 10 s each on 16 vCPUs (AMD EPYC).", "r²SCAN relaxation in a fixed cell for the elastic constants, 2 runs (8 atoms, 100 k-points): 18 s (3 steps) and 20 s (4 steps) on 4 vCPUs (AMD EPYC).", "Together these used 7.3 vCPU-minutes."]}}